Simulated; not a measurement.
{"formula": "SrIr2O6", "space_group": "P-31m", "property": "altermagnetism and spin splitting", "method": {"name": "r²SCAN", "program": "dft", "known_error": "Its classing of a given order agreed with a second analysis for all 137 antiferromagnets in our tests, so it is as sure as the calculated order and structure."}, "notes": ["These values belong to the calculated collinear order, which may well not be the real one, and another order would have others.", "The values leave out spin–orbit coupling.", "The remaining notes are on the crystal's structure and ground state.", "The ground state's two gaps alone don't show whether spin–orbit coupling has inverted the bands.", "With spin–orbit coupling a gap in r²SCAN is usually too narrow, unless the bands are inverted, so it needn't be nearer the real one than the gap without.", "The magnetic orders were compared without spin–orbit coupling, which is strong on Ir, and can change which is lowest.", "r²SCAN can choose the wrong magnetic order, or give one to a crystal that really has none."], "caution": "The crystal's structure or ground state is in some doubt; see the notes after the results.", "structure": {"cell": {"a": 5.246, "c": 5.305}, "sites": [["Sr", "1a", 0, 0, 0], ["Ir", "2d", "1/3", "2/3", 0.5], ["O", "6k", 0.3708, 0, 0.3025]], "relaxed_in": "r²SCAN", "starting_structure": "a calculated one, made by putting other elements into a structure from the Materials Project or the Crystallography Open Database and relaxing it with the learned potential PET-OMat"}, "values": {"is_altermagnet": false, "largest_spin_moment_within_a_sphere_μB": 0.72}, "ground_state": {"method": "r²SCAN", "program": "dft", "energy_above_hull_meV_per_atom": 13, "magnetic_order": "antiferromagnetic", "kind_of_order_is_decided_in_this_method": false}, "notes_on_the_results": {"notes": ["In the calculated order, spins are opposed in 1/3 of the Ir–Ir pairs at 3.03 Å. The real crystal's pattern can be another.", "It isn't an altermagnet, since a translation takes one spin's atoms to the other's, which makes the two spins' bands the same at every k-point. None of the orders that were searched is one.", "The remaining notes are on the crystal's structure and ground state.", "The magnetic order is undecided, since the states that were compared may fill their orbitals differently.", "In its magnetic order, a distortion strains the crystal by up to 1.7% and shifts atoms by up to 0.04 Å, which is averaged out in the structure that is given.", "Without a U, the gap in r²SCAN of a compound with moments on an open d shell can be several times too narrow.", "By the formula's charges, its Ir has four 5d electrons, and in an octahedron spin–orbit coupling usually leaves such an ion with no moment (J = 0). So the real crystal may well have no moments on Ir, and no order of them. In our tests K₂OsBr₆ and Ba₂YIrO₆ kept their moments even with the coupling, though both are really non-magnetic (Warzanowski et al., doi:10.1103/PhysRevB.108.125120, 2023; and Hammerath et al., arXiv:1707.06027, 2017)."]}}